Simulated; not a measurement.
{"formula": "Sr2Bi2O5", "space_group": "P2_1/m", "property": "surface energy and band edges", "of": {"face": "(1 0 1)", "termination": "Bi, with O (out of SrO) at 0.50 Å, 2 O at 1.20 Å, Bi at 2.29 Å, Sr (out of SrO) at 2.71 Å, Sr at 2.92 Å and 2 O at 3.36 Å beneath it as cut"}, "method": {"name": "r²SCAN on a slab, with HSE06 for the band edges that are marked so", "program": "dft", "known_error": "In our tests on ten faces, ionisation energies were on average 0.4 eV off in HSE06 and 0.8 in r²SCAN, and up to 1.1 and 1.7 too low (MgO), and seven faces' affinities 0.3 and 0.4 eV off on average, and up to 0.9 and 1.2; the surface energy is untested."}, "notes": ["The band edges are the crystal's own, and leave out the face's states in the gap.", "The cut isn't flat, but goes round some atoms.", "The cut breaks 8.1 Sr–O (2.57 to 2.76 Å) bonds per nm², for the two new faces together.", "The slab is bare and stoichiometric. A learned potential (PET-OMat) chose its cut and starting positions, from which r²SCAN relaxed it, with its middle held. A reconstruction may have been missed."], "structure": {"cell": {"a": 7.433, "b": 6.186, "c": 7.666, "beta": 104.49}, "sites": [["Sr", "2e", 0.1058, 0.25, 0.1495], ["Sr", "2e", 0.1325, 0.25, 0.6579], ["Bi", "2e", 0.617, 0.25, 0.0364], ["Bi", "2e", 0.6333, 0.25, 0.5256], ["O", "2e", 0.5162, 0.25, 0.7518], ["O", "4f", 0.1719, 0.5106, 0.4091], ["O", "4f", 0.1865, 0.5106, 0.9276]], "relaxed_in": "r²SCAN", "starting_structure": "a calculated one from the Materials Project", "slab": {"atoms": 90, "thickness_A": 23.1, "surface_cell": {"a": 6.19, "b": 11.94, "gamma": 90.0}}}, "values": {"surface_energy_J_per_m2": 0.43, "ionisation_energy_eV": 5.71, "electron_affinity_eV": 3.03, "ionisation_energy_hse06_eV": 6.09, "electron_affinity_hse06_eV": 2.88, "gap_at_face_eV": 2.22, "filled_surface_states_above_valence_top_eV": 0.46, "tensile_surface_stress_averaged_over_directions_N_per_m": 0.1, "outer_atoms_move_out_from_slab_middle_A": {"Bi": -0.16}}, "ground_state": {"method": "r²SCAN", "program": "dft", "energy_above_hull_meV_per_atom": 0, "magnetic_order": "none"}, "notes_on_the_results": {"notes": ["The values leave out spin–orbit coupling, which takes the crystal's gap from 2.68 to 2.62 eV, and can move both band edges.", "The remaining notes are on the crystal's structure and ground state.", "Without spin–orbit coupling, a wide gap in r²SCAN of an oxide of Bi is typically within about 10% of the measured edge of absorption."]}, "run_times": {"this_property": ["The learned potential PET-OMat, first guess at the structure, which DFT may not use (18 atoms): 8 s on 4 vCPUs (AMD EPYC).", "The learned potential PET-OMat, screening and relaxations of candidate slabs, 3 runs (at most 128 atoms): from 62 s (1 face) to 8.3 min (15 faces) on 16 vCPUs, summing to 12 min.", "r²SCAN relaxation in a fixed cell, 6 runs (cell with vacuum): from 19 s (54 atoms, 9 k-points, 5 steps) to 54 s (54 atoms, 9 k-points, 4 steps) on 16 vCPUs, summing to 3.5 min.", "r²SCAN single point, 7 runs (cell with vacuum): from 12 s (36 atoms, 12 k-points) to 80 s (54 atoms, 12 k-points) on 16 vCPUs, summing to 4.0 min.", "r²SCAN single point, 5 runs: from 9 s (18 atoms, 48 k-points) to 18 s (36 atoms, 4 k-points, cell with vacuum) on 4 vCPUs (AMD EPYC), summing to 64 s.", "r²SCAN single point with band energies, 3 runs (cell with vacuum): from 29 s (54 atoms, 12 k-points, bands at 16 k-points) to 90 s (90 atoms, 8 k-points, bands at 14 k-points) on 16 vCPUs (AMD EPYC), summing to 3.1 min.", "r²SCAN single point with band energies (18 atoms, 24 k-points, bands at 1 k-point): 6 s on 4 vCPUs (AMD EPYC).", "HSE06 single point with band energies (18 atoms, 24 k-points, bands at 3 k-points): 20 s on 16 vCPUs (AMD EPYC).", "HSE06 single point, 3 runs (4 k-points, cell with vacuum): from 26 s (36 atoms) to 96 s (54 atoms) on 16 vCPUs, summing to 2.7 min.", "Together these used 6.9 vCPU-hours.", "These runs were for 3 cuts of its faces together."]}}